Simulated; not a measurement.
{"formula": "Ge3Si13", "space_group": "P1", "property": "band gap", "method": {"name": "HSE06, without phonons or spin–orbit coupling, but for the values that name the coupling", "program": "dft", "known_error": "In our tests on 150 semiconductors to which it gave 1 to 4 eV, HSE06 missed the measured gap by 0.3 eV on average, and was up to about 1 eV too narrow in ionic ones."}, "notes": ["HSE06's band edges were sought on its k-mesh, at points where the ground state's bands lie at or near their edges, and where its own levels pointed to a narrower gap. So a place that symmetry doesn't fix is usually taken from those bands, and is only rough.", "Coordinates of k are in the reciprocal axes of the conventional cell."], "structure": {"cell": {"a": 6.714, "b": 8.667, "c": 12.257, "alpha": 106.43, "beta": 90, "gamma": 104.97}, "sites": [["Ge", "1a", 0, 0, 0], ["Ge", "1a", 0.0032, 0.497, 0.2536], ["Ge", "1a", 0.1283, 0.8701, 0.1274], ["Ge", "1a", 0.1905, 0.0639, 0.3193], ["Ge", "1a", 0.3793, 0.6246, 0.8759], ["Ge", "1a", 0.8143, 0.4341, 0.9385], ["Si", "1a", 0.0653, 0.1853, 0.6891], ["Si", "1a", 0.0655, 0.6875, 0.4431], ["Si", "1a", 0.13, 0.3708, 0.8758], ["Si", "1a", 0.1901, 0.5599, 0.5647], ["Si", "1a", 0.2516, 0.7503, 0.7496], ["Si", "1a", 0.2558, 0.2512, 0.0017], ["Si", "1a", 0.3173, 0.9346, 0.4436], ["Si", "1a", 0.3197, 0.4359, 0.189], ["Si", "1a", 0.3789, 0.1247, 0.6286], ["Si", "1a", 0.4431, 0.3147, 0.3156], ["Si", "1a", 0.4449, 0.8107, 0.0662], ["Si", "1a", 0.5025, 0.9987, 0.7522], ["Si", "1a", 0.5033, 0.4998, 0.5024], ["Si", "1a", 0.5612, 0.1819, 0.9396], ["Si", "1a", 0.566, 0.6866, 0.1912], ["Si", "1a", 0.6273, 0.3732, 0.626], ["Si", "1a", 0.6268, 0.8721, 0.3786], ["Si", "1a", 0.6854, 0.0616, 0.0664], ["Si", "1a", 0.6932, 0.5614, 0.8108], ["Si", "1a", 0.7492, 0.2452, 0.2538], ["Si", "1a", 0.7527, 0.7488, 0.5031], ["Si", "1a", 0.8139, 0.937, 0.6888], ["Si", "1a", 0.8719, 0.123, 0.3798], ["Si", "1a", 0.8734, 0.6217, 0.1282], ["Si", "1a", 0.9395, 0.8102, 0.8105], ["Si", "1a", 0.9394, 0.3113, 0.5655]], "relaxed_in": "r²SCAN", "starting_structure": "a calculated one from the Open Quantum Materials Database"}, "values": {"band_gap_eV": 1.1, "gap_type": "indirect", "valence_top_at": "Γ", "conduction_bottom_at": "near k = (0.41, −0.58, 0.35)", "least_direct_gap_eV": 1.22, "least_direct_gap_at": "near k = (0.03, 0.04, 0.04)", "band_gap_with_spin_orbit_eV": 1.07}, "ground_state": {"method": "r²SCAN", "program": "dft", "energy_above_hull_meV_per_atom": 5, "band_gap_eV": 0.75, "magnetic_order": "none"}, "notes_on_the_results": {"notes": ["The gap with spin–orbit coupling is HSE06's, less the 0.03 eV that the coupling takes from the gap in r²SCAN on this structure."]}, "run_times": {"this_property": ["HSE06 single point with band energies (32 atoms, 18 k-points, bands at 5 k-points): 58 s on 32 vCPUs (AMD EPYC).", "r²SCAN+SOC single point with band energies (32 atoms, 24 k-points, with a search for the band edges over many further k-points): 3.0 min on 16 vCPUs (AMD EPYC).", "Together these used 79 vCPU-minutes.", "Of these, the runs added for a study of the band edges with spin–orbit coupling (methods run: r²SCAN+SOC) used 49 vCPU-minutes.", "A calculation may also rest on runs that weren't added for it."]}}